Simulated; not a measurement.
{"formula": "Hf2TiIr3", "space_group": "Immm", "property": "electric field gradients and quadrupole couplings", "method": {"name": "r²SCAN", "program": "dft", "known_error": "These runs use's own PAW data, which differ from the ground state's."}, "notes": ["The gradients are for atoms at rest. Vzz is the tensor's principal value of largest size. A coupling is the size of eQVzz/h, for the isotope's tabulated quadrupole moment Q (Stone, IAEA, INDC(NDS)-0833, 2021). A site's number counts its element's sites in the structure's order.", "Spin–orbit coupling is left out, which can move the gradients at and beside Hf and Ir. In our tests it moved some heavy elements' by next to nothing, and Bi's in Bi₂Se₃ by over half."], "caution": "Some of these results are doubtful; see the notes after them.", "values": {"sites": {"Hf": {"Vzz_1e21_V_per_m2": -7.98, "asymmetry": 0.47, "isotope": "177Hf", "quadrupole_coupling_size_MHz": 650, "highest_NQR_line_MHz": 136}, "Ti": {"Vzz_1e21_V_per_m2": -2.02, "asymmetry": 0.79, "isotope": "49Ti", "quadrupole_coupling_size_MHz": 12.1, "highest_NQR_line_MHz": 2.42}, "Ir1": {"Vzz_1e21_V_per_m2": -16.1, "asymmetry": 0.29, "Vzz_axis": "along c", "isotope": "191Ir", "quadrupole_coupling_size_MHz": 318, "highest_NQR_line_MHz": 161}, "Ir2": {"Vzz_1e21_V_per_m2": 16.7, "asymmetry": 0.11, "Vzz_axis": "along a", "isotope": "191Ir", "quadrupole_coupling_size_MHz": 330, "highest_NQR_line_MHz": 166}}}, "structure": {"cell": {"a": 3.125, "b": 4.38, "c": 14.797}, "sites": [["Hf", "4i", 0, 0, 0.3259], ["Ti", "2b", 0, 0.5, 0.5], ["Ir", "2d", 0.5, 0, 0.5], ["Ir", "4i", 0, 0, 0.1397]], "relaxed_in": "r²SCAN", "starting_structure": "a guess, made by putting other elements into another crystal's structure, and relaxing or resizing it with learned potentials"}, "ground_state": {"method": "r²SCAN", "program": "dft", "energy_above_hull_meV_per_atom": 0, "magnetic_order": "none"}, "notes_on_the_results": {"notes": ["By Löwdin's projections in the DFT code, Ir1's d orbitals hold 8.01 electrons, and dxy + dx²−y² − (dxz + dyz)/2 − dz² is −0.09, with z along the axis of Vzz; Ir2's d orbitals hold 7.99 electrons, and dxy + dx²−y² − (dxz + dyz)/2 − dz² is +0.03, with z along the axis of Vzz. These counts move charge from anions to cations, so they compare only between sites with like neighbours, and to about 0.03 electron. A positive imbalance makes Vzz more positive, but uneven p orbitals, which aren't counted, often outweigh it.", "The gradient at Ir1 and Ir2 is less sure than the known error says.", "At Hf and Ti, a coarser mesh of k-points may change the gradient by up to a quarter, or by 0.04 × 10²¹ V/m² where it is small."]}, "run_times": {"this_property": ["r²SCAN single point with electric field gradients (6 atoms, 4,500 k-points): 3.2 min on 4 vCPUs (Intel Xeon).", "r²SCAN single point with electric field gradients on a coarser k-mesh as a check (6 atoms, 1,875 k-points): 2.4 min on 4 vCPUs (Intel Xeon).", "r²SCAN single point (6 atoms, 972 k-points): 28 s on 4 vCPUs (AMD EPYC).", "Together these used 24 vCPU-minutes."]}}